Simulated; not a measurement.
{"formula": "Tl2ScPuSe4", "space_group": "P2/m", "property": "band gap", "method": {"name": "HSE06, without phonons or spin–orbit coupling", "program": "dft", "known_error": "We have no test on such magnets, and in our tests on four magnetic dioxides of actinides HSE06 missed the measured gap by 0.3 eV on average."}, "notes": ["Whether the gap is direct is judged in the zone of the magnetic cell, which is twice as large as the crystal's primitive cell and folds its bands.", "Spin–orbit coupling, which is left out, splits a partly filled f shell, and may change this gap markedly.", "The remaining notes are on the crystal's structure and ground state.", "A partly filled 5f shell has several states in r²SCAN, and a calculation can end in one that is up to 0.1 eV per atom above the lowest, with another gap and another ranking of the magnetic orders.", "r²SCAN puts the filled 5f levels of plutonium too high and the empty ones too low, so the real gap may be much wider than r²SCAN's.", "r²SCAN+rVV10 can choose the wrong magnetic order, or give one to a crystal that really has none."], "caution": "The crystal's structure or ground state is in some doubt; see the notes after the results.", "values": {"band_gap_eV": 1.49, "gap_type": "indirect", "least_direct_gap_eV": 1.78, "band_gap_with_spin_orbit_eV": null}, "structure": {"cell": {"a": 7.142, "b": 4.074, "c": 7.969, "beta": 106.84}, "sites": [["Tl", "1a", 0, 0, 0], ["Tl", "1e", 0.5, 0.5, 0], ["Sc", "1f", 0, 0.5, 0.5], ["Pu", "1g", 0.5, 0, 0.5], ["Se", "2m", 0.2172, 0, 0.6984], ["Se", "2n", 0.2479, 0.5, 0.2946]], "relaxed_in": "r²SCAN+rVV10", "starting_structure": "a calculated one from the Alexandria database"}, "ground_state": {"method": "r²SCAN+rVV10", "program": "dft", "energy_above_hull_meV_per_atom": 13, "band_gap_eV": 0.8, "band_gap_with_spin_orbit_eV": 0.69, "magnetic_order": "antiferromagnetic"}, "notes_on_the_results": {"notes": ["HSE06 with spin–orbit coupling isn't set up here for magnets. The change that the coupling makes in r²SCAN+rVV10 would leave a gap of 1.38 eV, but what it does to this partly filled shell there needn't hold in HSE06.", "The remaining notes are on the crystal's structure and ground state.", "The ground state's moments on plutonium are the spins alone, without the orbital moments that spin–orbit coupling brings. The real moments on plutonium, and their order, may be quite different, or they may vanish."]}, "run_times": {"this_property": ["HSE06 single point with band energies, 2 runs (16 atoms, 18 k-points, bands at 6 k-points, spin-polarised): 7.2 to 16 min each on 16 vCPUs.", "PBEsol+U single point, 6 runs (16 atoms, 6 k-points, spin-polarised): 34 s to 14 min each on 4 vCPUs (Intel Xeon), summing to 27 min.", "PBEsol+U search for the lowest filling of the orbitals (16 atoms, 6 k-points, spin-polarised, light settings): 2.3 min on 4 vCPUs (Intel Xeon).", "PBEsol+U single point, with its SCF unconverged, 2 runs (16 atoms, 6 k-points, spin-polarised): 12 to 14 min each on 4 vCPUs (Intel Xeon).", "Together these used 9.7 vCPU-hours."]}}